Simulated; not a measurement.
{"formula": "Zr4Co3Zn", "space_group": "Pmm2", "property": "plasma frequency and Fermi velocity", "method": {"name": "r²SCAN", "program": "The DFT code and BoltzTraP2 26.3.1", "known_error": "In our tests on 28 metals, its plasma frequencies missed the measured ones by 13% in the median and were mostly too high, most of all in the magnets Fe and FeSn, at 1.7 and 2.6 times the measured."}, "notes": ["BoltzTraP2 interpolated the bands from 1500 irreducible k-points. The sums over the Fermi surface are at 300 K, without spin–orbit coupling. The plasma frequency is Drude's, unscreened. All electrons are taken to have one mean free path λ, which isn't calculated. Correlations that make electrons heavier are left out.", "These are the figures of the magnetic order that is given, and can change much with that order.", "The remaining notes are on the crystal's structure and ground state.", "r²SCAN puts the magnetic metals Cr, Fe and Co too low in energy beside many of their compounds, so one that has been made can seem unstable, most of all where that element is among its competing phases.", "r²SCAN can give a metal moments that are too large, or that the real one lacks, and can choose the wrong order."], "caution": "The crystal's structure or ground state is in some doubt; see the notes after the results.", "values": {"plasma_frequency_eV": 2.1, "rms_fermi_velocity_1e5_m_per_s": 2.23, "resistivity_times_mean_free_path_1e-16_ohm_m2": 27.0, "lowest_plasma_frequency_eV": 1.69, "highest_plasma_frequency_eV": 2.36, "resistivity_times_mean_free_path_along_best_axis_1e-16_ohm_m2": 22.3, "resistivity_times_mean_free_path_along_worst_axis_1e-16_ohm_m2": 39.6}, "structure": {"cell": {"a": 3.229, "b": 4.234, "c": 9.953}, "sites": [["Zr", "1a", 0, 0, 0], ["Zr", "1b", 0, 0.5, 0.3031], ["Zr", "1c", 0.5, 0, 0.5123], ["Zr", "1d", 0.5, 0.5, 0.7754], ["Co", "1a", 0, 0, 0.7355], ["Co", "1b", 0, 0.5, 0.5621], ["Co", "1c", 0.5, 0, 0.2282], ["Zn", "1d", 0.5, 0.5, 0.0733]], "relaxed_in": "r²SCAN", "starting_structure": "a calculated one from the Alexandria database"}, "ground_state": {"method": "r²SCAN", "program": "dft", "energy_above_hull_meV_per_atom": 90, "magnetic_order": "antiferromagnetic"}, "notes_on_the_results": {"notes": ["The plasma frequency is 2.36 eV along a, 2.19 along c and 1.69 along b, with a root mean square of 2.10. On their own k-mesh, these sums have 0.58 states per eV and atom at the Fermi level.", "The resistivity times λ is 22.3 × 10⁻¹⁶ Ω m² along a, 24.3 along c and 39.6 along b, with a harmonic mean of 27.0.", "The remaining notes are on the crystal's structure and ground state.", "In its magnetic order, a distortion shifts atoms by up to 0.01 Å, which is averaged out in the structure that is given."]}, "run_times": {"this_property": ["r²SCAN single point with band energies, 11 runs (16 atoms, 352 k-points, spin-polarised): from 64 s (bands at 78 k-points) to 4.0 min (bands at 320 k-points) on 16 vCPUs, summing to 26 min.", "BoltzTraP2, band interpolation and Boltzmann transport, 4 runs (16 atoms): from 4 s (18 bands, 78 irreducible k-points) to 11 s (20 bands, 1,500 irreducible k-points) on 4 vCPUs (AMD EPYC), summing to 25 s.", "Together these used 7.1 vCPU-hours."]}}